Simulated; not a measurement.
{"material": "Im-3m Cr(100) on I4/mmm Pt₂Si(101)", "family": "joints between two conductors", "design": {"substrate": "Pt2Si", "film": "Cr", "fit": 1}, "method": "One abrupt interface between two stoichiometric slabs in vacuum, at 0 K, with the film strained to the substrate. Indices are on the axes of each space group's standard setting. Each crystal was relaxed beforehand in r²SCAN+rVV10 in VASP. The learned potential PET-MAD ranked its faces and endings, and with D3 chose the arrangement, and but for magnetic metals and some other magnets set the film's thinning and inner displacements and each slab's far face, which DFT holds as they are. r²SCAN+rVV10 in our DFT code (PAW, 480 eV, dipole correction) relaxed up to 6 Å on each side of the interface, and the same atoms of each slab alone, for up to three pairs of endings. The values are those of the pair with the highest work of separation less the cost of its two cuts, which is the potential's less what the bare slabs gain in DFT.", "check_against_measurements": {"summary": "The works were compared with published values for 30 pairs. The 6 pairs of solid elements, whose values rest on estimated surface energies, were 0.27 J/m² off (root mean square), but the 24 of a metal on a carbide, nitride or boride, mostly measured as liquid drops and then raised by 28% (the median by which the solid metals' calculated surface energies exceed their liquids' measured surface tensions), were 1.3 J/m² too high on average, and their differences hardly beat predicting none (1.15 against 1.26 J/m²). The work functions of 41 faces, nearly all of elements, were 0.31 eV off, and 0.11 eV too low on average. Works between other compounds, and the distance, are unchecked. About a fifth of the library was added after this comparison: most of its magnets, ordered alloys and semimetals, every crystal of over 24 atoms, and those with Pr, Nd or a noble gas.", "properties": {"work of separation": {"bar": "missed, with an error in a change of 1.18 J/m², against a bar of 0.45 and 1.44 for predicting no change", "least_change_taken_as_resolved": "1.45 J/m²"}, "contact potential": {"bar": "missed, with an error in a change of 0.41 eV, against a bar of 0.30 and 0.82 for predicting no change", "least_change_taken_as_resolved": "0.45 eV"}}}, "warnings": ["r²SCAN makes chromium's moments several times too large, and its real order is a spin-density wave, so these values needn't be real chromium's.", "Chromium's calculated lattice constant is 2.3% over the measured one, so the strains aren't real chromium's.", "Nothing tests how far the two crystals would react in time, or whether this interface could be grown. Other faces, endings or oxygen contents can give very different values."], "substrate": {"formula": "Pt2Si", "space_group": "I4/mmm", "lattice_lengths_A": [3.938, 3.938, 5.954], "face": "(101)", "cells_in_the_ending": 1, "outer_planes_before_relaxing": "Pt, Si at 0.8 Å, Pt at 1.6 Å", "on_the_relaxed_bare_face": "each element's outermost atom lies at a depth of 0.0 Å for Pt and 0.5 Å for Si", "bare_work_function_eV": 5.06}, "film": {"formula": "Cr", "space_group": "Im-3m", "lattice_lengths_A": [2.951, 2.951, 2.951], "face": "(100)", "cells_in_the_ending": 1, "outer_planes_before_relaxing": "Cr, Cr at 1.5 Å, Cr at 3.0 Å", "space_group_note": "The group is that without the spins. The cell was relaxed in a magnetic order of lower symmetry.", "note": "The lattice lengths are the unstrained crystal's, and the bare levels the strained film's.", "bare_work_function_eV": 3.83}, "fit": "5 cells of Cr(100) on 3 of Pt₂Si(101), with [011] along [11-1], in 42.2 Å² and 76 atoms; the film is strained by +0.5% and −3.6% in the plane and +1.7% along its normal", "values": {"work_of_separation_J_per_m2": 3.13, "shortest_distance_across_A": 2.44, "contact_potential_eV": -1.23}, "standard_errors": {}, "definitions": {"work_of_separation_J_per_m2": "The energy to part the interface into two relaxed slabs, with the film still strained.", "shortest_distance_across_A": "The shortest distance between an atom of the substrate and one of the film.", "contact_potential_eV": "The film's work function less the substrate's, on the bare faces that join."}, "search": ["the learned potential PET-MAD, with D3's dispersion, relaxed 32 placings, and has a work of separation of 3.92 J/m² for this one", "Pt₂Si ends, before relaxing and in one cell of its face, in Pt, Si at 0.8 Å, Pt at 1.6 Å", "Cr ends, before relaxing and in one cell of its face, in Cr, Cr at 1.5 Å, Cr at 3.0 Å", "the potential has no spin, and was given V in place of Cr", "in the search, magnetic Cr kept its bulk's structure throughout"], "other_endings": [], "bonding": "shortest distance across 2.44 Å (Cr–Pt, the film's atom first); contacts within 1.17 times their covalent radii and 0.7 Å of both atoms' shortest: Cr–Pt 26.1 per nm² at 2.44–3.21 Å, Cr–Si 4.7 per nm² at 2.61–2.79 Å", "magnetism": ["bulk Cr is antiferromagnetic, with 2.7 µB on Cr, which came lowest from 3 collinear starts in VASP's r²SCAN before it was relaxed, by 293 meV for each magnetic atom; longer and non-collinear orders weren't tried, and the real crystal's may differ", "in our DFT code's spheres, which differ from VASP's, its magnetic atoms nearest the interface have 2.6 to 3.3 µB on Cr, against 3.2 µB on Cr at the bare face; inside the slab they have 2.4 to 2.5 µB on Cr", "Cr's cells are counted as magnetic ones, and its slab's moments needn't cancel", "with spins started as in the bulk, the joined cell has −1.8 µB, and its parts 0.0"], "moments_of_the_structures_atoms_bohr_magnetons": [0.0, -0.0, 0.0, 0.0, 0.0, 0.0, -0.0, -0.0, 0.0, 0.01, -0.01, 0.09, -0.0, 0.0, 0.0, 0.0, -0.0, 0.0, 0.01, -0.0, 0.01, 0.02, -0.01, 0.01, 0.0, 0.0, 0.0, 0.0, 0.0, 0.0, 0.0, -0.0, 0.0, -0.02, -0.01, 0.01, -3.25, 2.61, -2.44, 2.44, -2.42, 2.41, -2.57, 3.08, -3.25, 2.61, -2.41, 2.46, -2.42, 2.49, -2.52, 2.94, -3.25, 2.61, -2.43, 2.41, -2.35, 2.35, -2.33, 2.66, -3.25, 2.61, -2.44, 2.44, -2.44, 2.42, -2.65, 3.27, -3.25, 2.61, -2.43, 2.41, -2.35, 2.34, -2.32, 2.6], "structure": {"cell_A": [[-1.969, 3.569, 0.0], [-9.845, -3.569, 0.0], [0.0, 0.0, 38.4]], "symbols": "Pt Si Pt Pt Si Pt Pt Si Pt Pt Si Pt Pt Si Pt Pt Si Pt Pt Si Pt Pt Si Pt Pt Si Pt Pt Si Pt Pt Si Pt Pt Si Pt Cr Cr Cr Cr Cr Cr Cr Cr Cr Cr Cr Cr Cr Cr Cr Cr Cr Cr Cr Cr Cr Cr Cr Cr Cr Cr Cr Cr Cr Cr Cr Cr Cr Cr Cr Cr Cr Cr Cr Cr", "substrate_atoms": 36, "positions_from_the_learned_potential_A": [[-5.91, 1.59, 7.41], [-3.94, 0.38, 7.89], [-3.94, 2.79, 8.85], [-3.94, 0.42, 10.42], [-3.94, 2.77, 11.26], [-5.91, 1.55, 12.06], [-3.94, 2.64, 13.7], [-5.9, 1.43, 14.54], [-3.94, 0.2, 15.33], [-5.74, 1.5, 16.98], [-7.93, 0.23, 17.88], [-3.78, 2.7, 18.77], [-1.97, 1.59, 7.41], [-9.85, -3.19, 7.89], [-9.85, -0.78, 8.85], [-9.85, -3.15, 10.42], [-9.85, -0.8, 11.26], [-1.97, 1.55, 12.06], [-9.84, -0.93, 13.7], [-1.99, 1.42, 14.5], [-9.86, -3.36, 15.3], [-2.03, 1.39, 16.91], [-3.85, 0.28, 18.03], [-9.92, -1.02, 18.45], [-7.88, -1.98, 7.41], [-7.88, 0.38, 7.89], [-5.91, -0.78, 8.85], [-7.88, 0.42, 10.42], [-5.91, -0.8, 11.26], [-7.88, -2.02, 12.06], [-5.91, -0.93, 13.7], [-7.86, -2.14, 14.49], [-7.85, 0.22, 15.37], [-7.91, -2.17, 16.87], [-9.84, -3.33, 17.73], [-5.89, -0.95, 18.19], [-10.68, -1.47, 30.99], [-9.7, -3.26, 29.49], [-10.68, -1.47, 27.99], [-9.7, -3.26, 26.49], [-10.68, -1.47, 24.99], [-9.7, -3.26, 23.49], [-10.68, -1.47, 21.99], [-9.7, -3.26, 20.49], [-3.59, 2.81, 30.99], [-2.61, 1.03, 29.49], [-3.59, 2.81, 27.99], [-2.61, 1.03, 26.49], [-3.59, 2.81, 24.99], [-2.61, 1.03, 23.49], [-3.59, 2.81, 21.99], [-2.61, 1.03, 20.49], [-7.14, 0.67, 30.99], [-6.15, -1.11, 29.49], [-7.14, 0.67, 27.99], [-6.15, -1.11, 26.49], [-7.14, 0.67, 24.99], [-6.15, -1.11, 23.49], [-7.14, 0.67, 21.99], [-6.15, -1.11, 20.49], [-4.38, -0.04, 30.99], [-5.37, 1.74, 29.49], [-4.38, -0.04, 27.99], [-5.37, 1.74, 26.49], [-4.38, -0.04, 24.99], [-5.37, 1.74, 23.49], [-4.38, -0.04, 21.99], [-5.37, 1.74, 20.49], [-7.92, -2.18, 30.99], [-8.91, -0.4, 29.49], [-7.92, -2.18, 27.99], [-8.91, -0.4, 26.49], [-7.92, -2.18, 24.99], [-8.91, -0.4, 23.49], [-7.92, -2.18, 21.99], [-8.91, -0.4, 20.49]], "relaxed_positions_A": [[-5.91, 1.59, 7.41], [-3.94, 0.38, 7.89], [-3.94, 2.79, 8.85], [-3.94, 0.42, 10.42], [-3.94, 2.77, 11.26], [-5.91, 1.55, 12.06], [-3.94, 2.64, 13.7], [-5.91, 1.42, 14.52], [-3.95, 0.19, 15.32], [-5.84, 1.43, 16.95], [-7.91, 0.22, 17.99], [-3.9, 2.59, 18.65], [-1.97, 1.59, 7.41], [-9.85, -3.19, 7.89], [-9.85, -0.78, 8.85], [-9.85, -3.15, 10.42], [-9.85, -0.8, 11.26], [-1.97, 1.55, 12.06], [-9.84, -0.93, 13.7], [-1.98, 1.42, 14.5], [-9.85, -3.36, 15.32], [-2.01, 1.36, 16.92], [-3.9, 0.22, 17.87], [-9.89, -1.04, 18.41], [-7.88, -1.98, 7.41], [-7.88, 0.38, 7.89], [-5.91, -0.78, 8.85], [-7.88, 0.42, 10.42], [-5.91, -0.8, 11.26], [-7.88, -2.02, 12.06], [-5.91, -0.93, 13.7], [-7.85, -2.14, 14.52], [-7.85, 0.2, 15.39], [-7.89, -2.2, 16.93], [-9.87, -3.39, 17.75], [-5.89, -0.96, 18.34], [-11.01, -1.69, 30.95], [-10.03, -3.48, 29.44], [-11.01, -1.69, 27.94], [-10.03, -3.48, 26.44], [-11.02, -1.7, 24.96], [-10.04, -3.48, 23.45], [-11.0, -1.68, 21.97], [-9.93, -3.41, 20.36], [-3.92, 2.59, 30.95], [-2.94, 0.81, 29.44], [-3.92, 2.59, 27.94], [-2.94, 0.81, 26.44], [-3.93, 2.59, 24.92], [-2.94, 0.8, 23.41], [-3.93, 2.59, 21.85], [-2.94, 0.8, 20.42], [-7.47, 0.45, 30.95], [-6.48, -1.34, 29.44], [-7.47, 0.45, 27.94], [-6.48, -1.34, 26.44], [-7.46, 0.45, 24.98], [-6.48, -1.33, 23.53], [-7.47, 0.44, 22.06], [-6.55, -1.38, 20.66], [-4.71, -0.26, 30.95], [-5.7, 1.52, 29.44], [-4.71, -0.26, 27.94], [-5.7, 1.52, 26.44], [-4.71, -0.26, 24.95], [-5.69, 1.52, 23.43], [-4.73, -0.28, 21.94], [-5.82, 1.43, 20.22], [-8.26, -2.41, 30.95], [-9.24, -0.62, 29.44], [-8.26, -2.41, 27.94], [-9.24, -0.62, 26.44], [-8.26, -2.41, 24.99], [-9.24, -0.62, 23.54], [-8.25, -2.4, 22.08], [-9.19, -0.58, 20.7]], "largest_force_eV_per_A": 0.038}, "run_times": ["structure search with the learned potential PET-MAD and D3 (76 atoms): 187 s on 16 vCPUs (Intel Xeon).", "r²SCAN+rVV10 relaxation of a slab in our DFT code, 3 runs (36 to 76 atoms): 30 to 693 s each on 16 vCPUs (AMD EPYC).", "r²SCAN+rVV10 single point of a slab in our DFT code (76 atoms): 177 s on 60 vCPUs (Intel Xeon).", "r²SCAN+rVV10 single point of a slab in our DFT code, 2 runs (36 to 40 atoms): 29 to 131 s each on 16 vCPUs (AMD EPYC)."]}